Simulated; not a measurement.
{"formula": "Sc2S3", "space_group": "P-3m1", "property": "orbital make-up of the electronic states", "method": {"name": "r²SCAN+rVV10, with Löwdin's projections of the states", "program": "our DFT code", "known_error": "In our tests on 61 crystals, our DFT code and VASP agreed within 0.05 eV on a centre and 1 point on a share nine times in ten, but another choice of orbitals often changes a share by 10 to 60% of itself, and typically moves a centre by 0.1 eV, or by 0.3 for an early metal's d and 0.7 for a metal's p."}, "notes": ["Our DFT code projects the states on free atoms' orbitals, made orthogonal by Löwdin's method, and our own script averages over energy, so counts and shares are approximate.", "A shell's centre is the mean energy of the middle 80% of its filled states, over all its element's atoms, and its marks are the means around their 10% and 90% points. Its count includes its share of the bonds, so a formally empty shell has one too.", "Energies are from the valence-band top, and states are counted down to −17 eV. A shell may have gaps between its marks, so its centre is a mean and needn't be a level. Weight in a distant band can pull a mark far out, and the centre too.", "The shares of the highest filled and the lowest empty state are means over any states that are degenerate with them. Those within 0.3 eV can differ, since a flatter band nearby can outweigh that state.", "The rest of the states lies in shells that aren't named, such as most elements' outer s, or in no orbital, as between the atoms. Most metals' empty p shells aren't projected on, so their neighbours' counts and shares take in part of that weight.", "The d shell of Sc is wide enough to take in part of the neighbours' states, so its weight in the filled states can be too high.", "The remaining notes are on the crystal's structure and ground state.", "The gap in r²SCAN+rVV10 is typically 20 to 30% too narrow, by our tests."], "caution": "The crystal's structure or ground state is in some doubt; see the notes after the results.", "structure": {"cell": {"a": 3.719, "c": 8.992}, "sites": [["Sc", "2d", "1/3", "2/3", 0.1885], ["S", "1a", 0, 0, 0], ["S", "2d", "1/3", "2/3", 0.6762]], "relaxed_in": "r²SCAN+rVV10", "starting_structure": "a calculated one from the Open Quantum Materials Database"}, "values": {"filled_shells": {"Sc 3d": {"electrons_per_atom": 1.6, "centre_eV": null, "lower_mark_eV": null, "upper_mark_eV": -1.0}, "S 3p": {"electrons_per_atom": 4.8, "centre_eV": -2.07, "lower_mark_eV": -3.9, "upper_mark_eV": -0.8}}, "shares_within_0.3_eV_of_the_valence_band_top_percent": {"S 3p": 90, "Sc 3d": 8, "the rest": 2}, "shares_within_0.3_eV_of_the_conduction_band_bottom_percent": {"Sc 3d": 75, "S 3p": 17, "the rest": 8}, "shares_of_the_highest_filled_state_percent": {"S 3p": 91, "Sc 3d": 8, "the rest": 1}, "shares_of_the_lowest_empty_state_percent": {"Sc 3d": 73, "S 3p": 18, "the rest": 9}}, "ground_state": {"method": "r²SCAN+rVV10", "program": "our DFT code", "energy_above_hull_meV_per_atom": 80, "magnetic_order": "none"}, "notes_on_the_results": {"notes": ["Part of Sc 3d lies far down, among the s bands, which pull its lower mark down to −8.9 eV, and can pull its centre too, which comes out at −2.54 eV, so neither is given as a value.", "The remaining notes are on the crystal's structure and ground state.", "The crystal lies 80 meV per atom above another structure of this formula, one from the Materials Project in space group Fddd."]}, "run_times": {"this_property": ["Our DFT code, r²SCAN+rVV10 single point with density of states (5 atoms, 192 k-points, 2,023-point k-mesh for the density of states): 7 s on 16 vCPUs (AMD EPYC)."]}}